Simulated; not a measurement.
{"material": "HfN on AlP(001)", "family": "semiconductors under one contact", "design": {"semiconductor": "AlP", "face": "(001)", "contact": "HfN"}, "name": "HfN on AlP(001)", "semiconductor": "AlP", "semiconductor_face": "(001)", "contact": "HfN", "contact_structure": "rock salt", "contact_space_group": "Fm-3m", "spin": "none, so any magnetic order is left out", "terminating_element": null, "segregated_element": null, "method": "Periodic cells of alternating semiconductor and contact, each with two interfaces and its own orientation of the contact, which takes the strain. The learned potential PET-MAD chose each cell's endings and arrangement. Our DFT code then relaxed all but the semiconductor's middle in r²SCAN (PAW, 480 eV). A barrier joins r²SCAN's Fermi level to the bulk's HSE06 band edges through the electrostatic potential in that middle, with spin–orbit coupling in the valence edge. It and the interface energy are means of the cell's two interfaces. The interface energy is against the bulk semiconductor and the strained contact, whose strain energy is the learned potential's, at the chemical potentials given, which are in the middle of any range that is left free, and against the pure element for any added atoms. That with no reservoir has each cell at the potentials that favour it least, of those that the two crystals allow. A relaxation has settled once its forces are under 0.12 eV/Å and the next step promises under 0.03 eV, or once they are under 0.35 eV/Å and two steps have gained under 0.03 eV.", "check_against_measurements": {"summary": "The calculated electron barriers were compared with 84 published values, for cleanly laid metals and a few silicides on 16 semiconductors, and their difference between two semiconductors under one contact was 0.42 eV off (root mean square), or 0.38 eV without two partly finished cases. Diamond, SiC, GaN and ZnO were then set aside, as their barriers had been 0.6 to 1.2 eV off in separate checks of changing the contact, and on the other eleven it was 0.30 eV off, against 0.58 eV for predicting none, with barriers that were 0.16 eV too low on average, and nearly 0.4 eV on ZnS, ZnTe and CdTe. The difference between two contacts on one III–V crystal was worse than predicting none, and so was that between two nitrides or other such compounds on Si or Ge. On Ge, counting a later comparison, six of the seven contacts that were calculated under 0.35 eV measure 0.49 to 0.60. The ordered alloys, InAs, GaSb, AlSb, AlP, BP, BAs, BeTe, CdSe, the polar faces of CdS, compound contacts on any of these but Si and Ge, hole barriers, interface energies and the effect of changing the face are unchecked.", "properties": {"electron barrier": {"bar": "missed, with an error in a change of 0.42 eV, against a bar of 0.40 and 1.50 for predicting no change, once two partly finished cases are counted", "least_change_taken_as_resolved": "0.45 eV"}}, "failed": {"a barrier's change between two contacts on one III–V crystal": "an error in a change of 0.22 eV, against a bar of 0.40 and 0.17 for predicting no change", "a barrier's change between two nitrides or other such compounds on Si or Ge": "an error in a change of 0.36 eV, against a bar of 0.40 and 0.26 for predicting no change"}}, "notes": ["with one cell, the barrier is that of the arrangement found, and another search could give a different one", "every interface is clean and at 0 K; the search lets the outer 3 to 4 Å of each crystal mix, which for a reactive metal can take up most or all of the contact, as that may be only 11 Å thick", "the search is short and can miss the lowest arrangement, and the barriers have no image lowering or band bending", "the k-mesh is shifted to leave out the zone's centre, so states at a band's very edge aren't sampled; a negative barrier means that the Fermi level lies in the band, and its size is rough", "VASP supplied the band edges' small steps from the k-mesh to the true extrema, and the spin–orbit shift"], "electron_barrier_eV": 0.43, "hole_barrier_eV": 1.83, "hse06_band_gap_eV": 2.26, "interface_energy_J_per_m2": 1.23, "interface_energy_with_no_reservoir_J_per_m2": 2.84, "values_are": "means over the cells", "cells_without_a_result": 0, "barrier_standard_error_eV": 0.14, "barrier_standard_error_is": "from the 0.14 eV by which such a contact's cells usually scatter", "chemical_potentials_against_the_elements_eV": {"Al": -0.75, "P": -0.75, "Hf": -1.88, "N": -1.88}, "cells": [{"contact_face": "(111)", "contact_strains_percent": [2.6, -1.3], "area_angstrom2": 44.9, "formula": "Al30Hf25N29P28", "electron_barrier_eV": 0.43, "hole_barrier_eV": 1.83, "interface_energy_J_per_m2": 1.23, "rough_electron_barriers_at_the_semiconductors_upper_and_lower_faces_from_the_field_in_its_middle_eV": [0.56, 0.29], "k_mesh": [6, 4, 1], "largest_force_eV_per_angstrom": 0.097, "relaxation_settled": true, "thickest_mixed_layer_angstrom": 0.0, "contact_atoms": 54, "contact_atoms_over_3.6_angstrom_from_the_semiconductors": 34, "structure_from_the_learned_potential": {"lattice_angstrom": [[3.869, 3.869, 0.0], [-7.738, 3.869, 0.0], [0.667, 2.106, 40.58]], "species": ["N", "N", "N", "N", "N", "Hf", "Hf", "Hf", "Hf", "Hf", "N", "N", "N", "N", "P", "Al", "Al", "Al", "P", "P", "P", "Al", "Al", "Al", "P", "P", "P", "Al", "Al", "Al", "P", "P", "P", "Al", "Al", "Al", "P", "P", "P", "Al", "Al", "Al", "P", "P", "P", "Al", "Al", "Al", "P", "P", "P", "Al", "Al", "Al", "P", "P", "P", "Al", "Al", "Al", "P", "P", "P", "Al", "Al", "Al", "P", "P", "P", "Al", "Al", "Al", "N", "N", "N", "N", "N", "Hf", "Hf", "Hf", "Hf", "Hf", "N", "N", "N", "N", "N", "Hf", "Hf", "Hf", "Hf", "Hf", "N", "N", "N", "N", "N", "Hf", "Hf", "Hf", "Hf", "Hf", "N", "N", "N", "N", "N", "Hf", "Hf", "Hf", "Hf", "Hf"], "cartesian_positions_angstrom": [[0.027, 0.663, -15.822], [-4.579, 5.305, -15.793], [0.786, 3.775, -15.792], [-1.511, 6.093, -15.754], [-2.306, 3.031, -15.762], [2.6, 3.187, -14.493], [-0.465, 2.489, -14.468], [0.264, 5.6, -14.463], [-5.896, 4.074, -14.384], [-2.748, 4.844, -14.315], [1.274, 1.94, -13.497], [-3.324, 6.666, -13.34], [-4.106, 3.552, -13.305], [-0.986, 4.252, -13.296], [-1.827, 1.114, -12.7], [-3.87, 7.627, -11.791], [0.056, 3.968, -11.756], [-3.951, 3.772, -11.511], [0.102, 1.942, -10.38], [-3.892, 5.777, -10.286], [-0.06, 5.756, -10.179], [-1.861, 1.933, -8.944], [1.922, 1.95, -8.877], [-1.987, 5.802, -8.825], [1.954, 3.888, -7.545], [-1.933, 3.84, -7.538], [-5.821, 3.885, -7.517], [-3.87, 3.862, -6.147], [-0.005, 0.003, -6.136], [0.008, 3.874, -6.156], [-3.869, 5.804, -4.788], [0.0, 1.935, -4.788], [0.0, 5.804, -4.788], [-1.935, 1.935, -3.42], [-1.935, 5.804, -3.42], [-5.804, 5.804, -3.42], [-1.935, 3.869, -2.052], [-5.804, 3.869, -2.052], [1.935, 3.869, -2.052], [0.0, 0.0, -0.684], [0.0, 3.869, -0.684], [-3.869, 3.869, -0.684], [0.0, 1.935, 0.684], [0.0, 5.804, 0.684], [-3.869, 5.804, 0.684], [-1.935, 5.804, 2.052], [1.935, 1.935, 2.052], [-1.935, 1.935, 2.052], [-5.804, 3.869, 3.42], [1.935, 3.869, 3.42], [-1.935, 3.869, 3.42], [0.0, 3.869, 4.788], [-3.869, 3.869, 4.788], [0.0, 0.0, 4.788], [-0.005, 5.802, 6.168], [-3.869, 5.804, 6.157], [0.002, 1.936, 6.162], [1.942, 1.952, 7.522], [-1.932, 1.93, 7.524], [-1.946, 5.79, 7.531], [-5.811, 3.88, 8.881], [-1.936, 3.848, 8.914], [1.941, 3.878, 8.922], [-3.898, 3.793, 10.24], [0.022, 0.073, 10.265], [0.003, 3.862, 10.28], [-3.784, 5.782, 11.526], [-0.056, 5.769, 11.698], [-0.096, 1.98, 11.726], [2.024, 2.077, 12.746], [-2.014, 5.499, 13.123], [-2.183, 2.098, 13.364], [-2.598, 3.885, 14.27], [-5.932, 2.985, 14.486], [-5.25, 6.17, 14.509], [0.389, 4.803, 14.569], [-0.645, 1.619, 14.605], [-6.542, 4.826, 15.523], [-3.404, 5.659, 15.655], [2.052, 4.091, 15.625], [-4.129, 2.637, 15.623], [-0.949, 3.439, 15.637], [-4.702, 4.391, 16.939], [-3.883, 7.451, 16.942], [-1.53, 5.199, 16.949], [0.77, 2.819, 16.976], [-2.313, 2.12, 16.998], [-5.182, 6.17, 18.291], [-5.953, 3.095, 18.287], [0.248, 4.669, 18.318], [-0.535, 1.542, 18.301], [-2.851, 3.895, 18.297], [-3.385, 5.67, 19.582], [-4.15, 2.58, 19.569], [2.035, 4.11, 19.57], [-6.484, 4.889, 19.576], [-1.061, 3.341, 19.559], [0.729, 2.817, 20.88], [-3.917, 7.458, 20.881], [-1.591, 5.139, 20.883], [-2.364, 2.045, 20.881], [-4.69, 4.362, 20.881], [-5.208, 6.157, 22.19], [-5.993, 3.06, 22.189], [0.196, 4.607, 22.186], [-0.563, 1.519, 22.195], [-2.897, 3.837, 22.188], [-1.118, 3.308, 23.469], [1.981, 4.082, 23.439], [-3.415, 5.63, 23.475], [-4.204, 2.529, 23.467], [-6.503, 4.853, 23.462]]}, "structure_relaxed_in_r2scan": {"lattice_angstrom": [[3.869, 3.869, 0.0], [-7.738, 3.869, 0.0], [0.698, 2.108, 40.543]], "species": ["N", "N", "N", "N", "N", "Hf", "Hf", "Hf", "Hf", "Hf", "N", "N", "N", "N", "P", "Al", "Al", "Al", "P", "P", "P", "Al", "Al", "Al", "P", "P", "P", "Al", "Al", "Al", "P", "P", "P", "Al", "Al", "Al", "P", "P", "P", "Al", "Al", "Al", "P", "P", "P", "Al", "Al", "Al", "P", "P", "P", "Al", "Al", "Al", "P", "P", "P", "Al", "Al", "Al", "P", "P", "P", "Al", "Al", "Al", "P", "P", "P", "Al", "Al", "Al", "N", "N", "N", "N", "N", "Hf", "Hf", "Hf", "Hf", "Hf", "N", "N", "N", "N", "N", "Hf", "Hf", "Hf", "Hf", "Hf", "N", "N", "N", "N", "N", "Hf", "Hf", "Hf", "Hf", "Hf", "N", "N", "N", "N", "N", "Hf", "Hf", "Hf", "Hf", "Hf"], "cartesian_positions_angstrom": [[-0.001, 0.68, -15.807], [-4.605, 5.314, -15.77], [0.781, 3.79, -15.778], [-1.561, 6.127, -15.744], [-2.323, 3.046, -15.754], [2.562, 3.211, -14.486], [-0.492, 2.493, -14.472], [0.252, 5.605, -14.485], [-5.898, 4.095, -14.365], [-2.747, 4.865, -14.296], [1.244, 1.949, -13.469], [-3.349, 6.69, -13.34], [-4.123, 3.578, -13.305], [-1.026, 4.25, -13.276], [-1.859, 1.125, -12.667], [-3.891, 7.646, -11.801], [0.063, 3.938, -11.782], [-3.919, 3.744, -11.516], [0.113, 1.929, -10.376], [-3.873, 5.772, -10.304], [-0.047, 5.73, -10.179], [-1.849, 1.922, -8.957], [1.941, 1.942, -8.892], [-1.976, 5.796, -8.84], [1.962, 3.882, -7.543], [-1.928, 3.834, -7.536], [-5.815, 3.879, -7.518], [-3.866, 3.86, -6.158], [0.0, 0.004, -6.144], [0.015, 3.872, -6.167], [-3.869, 5.804, -4.788], [0.0, 1.935, -4.788], [0.0, 5.804, -4.788], [-1.935, 1.935, -3.42], [-1.935, 5.804, -3.42], [-5.804, 5.804, -3.42], [-1.935, 3.869, -2.052], [-5.804, 3.869, -2.052], [1.935, 3.869, -2.052], [0.0, 0.0, -0.684], [0.0, 3.869, -0.684], [-3.869, 3.869, -0.684], [0.0, 1.935, 0.684], [0.0, 5.804, 0.684], [-3.869, 5.804, 0.684], [-1.935, 5.804, 2.052], [1.935, 1.935, 2.052], [-1.935, 1.935, 2.052], [-5.804, 3.869, 3.42], [1.935, 3.869, 3.42], [-1.935, 3.869, 3.42], [0.0, 3.869, 4.788], [-3.869, 3.869, 4.788], [0.0, 0.0, 4.788], [-0.004, 5.802, 6.164], [-3.868, 5.804, 6.154], [0.005, 1.936, 6.158], [1.944, 1.95, 7.53], [-1.93, 1.932, 7.53], [-1.945, 5.788, 7.538], [-5.812, 3.876, 8.88], [-1.934, 3.848, 8.914], [1.944, 3.878, 8.918], [-3.897, 3.797, 10.252], [0.022, 0.069, 10.277], [0.007, 3.858, 10.292], [-3.772, 5.782, 11.541], [-0.059, 5.768, 11.698], [-0.088, 1.974, 11.731], [2.036, 2.053, 12.767], [-2.002, 5.493, 13.138], [-2.19, 2.088, 13.366], [-2.589, 3.885, 14.249], [-5.939, 2.997, 14.478], [-5.265, 6.156, 14.529], [0.382, 4.795, 14.563], [-0.66, 1.602, 14.61], [-6.559, 4.797, 15.506], [-3.4, 5.63, 15.672], [2.031, 4.074, 15.621], [-4.129, 2.628, 15.636], [-0.969, 3.428, 15.644], [-4.718, 4.38, 16.928], [-3.909, 7.471, 16.934], [-1.547, 5.174, 16.946], [0.763, 2.821, 16.97], [-2.325, 2.107, 17.005], [-5.182, 6.159, 18.26], [-5.955, 3.09, 18.248], [0.221, 4.678, 18.296], [-0.538, 1.554, 18.286], [-2.861, 3.893, 18.272], [-3.392, 5.676, 19.593], [-4.149, 2.592, 19.581], [2.013, 4.116, 19.564], [-6.501, 4.885, 19.59], [-1.062, 3.343, 19.557], [0.731, 2.827, 20.867], [-3.932, 7.468, 20.869], [-1.599, 5.141, 20.86], [-2.353, 2.062, 20.873], [-4.704, 4.365, 20.856], [-5.199, 6.162, 22.161], [-5.99, 3.07, 22.164], [0.181, 4.618, 22.15], [-0.547, 1.526, 22.164], [-2.916, 3.857, 22.168], [-1.116, 3.31, 23.452], [1.969, 4.11, 23.437], [-3.398, 5.64, 23.486], [-4.197, 2.532, 23.487], [-6.5, 4.881, 23.463]]}}], "notes_on_the_results": {"notes": ["the search could add or remove atoms at the chemical potentials given, as if from a reservoir, and the interface energy includes what that gained; had the two crystals been their only source, with pure elements left over, the same cells would give 2.84 J/m², or less if those elements reacted in turn"]}, "run_times": ["structure search with the learned potential PET-MAD, 4 runs (112 to 199 atoms): 525 to 886 s each on 16 vCPUs (AMD EPYC, Intel Xeon).", "r²SCAN relaxation in our DFT code (112 atoms): 216 s on 16 vCPUs (AMD EPYC).", "r²SCAN single point in our DFT code (112 atoms): 670 s on 16 vCPUs (AMD EPYC)."]}